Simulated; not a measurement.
{"formula": "Co2ZnB", "space_group": "C2/m", "property": "magnetic ground state among collinear orders", "method": {"name": "r²SCAN", "program": "dft", "known_error": "On metals of V to Ni other than oxides and halides in our tests, it told rightly whether a magnet has a net moment or is an antiferromagnet in 82 of 96, made strong magnets' net moments 14% too large on average, and gave moments to 13 of 22 that have no magnetic order. Its competing phases and elements may have used one too. Put on one zero, their energies agreed within 0.13 meV per atom in nine of ten, but about one magnetic run in fifty ended in another state."}, "notes": ["The moments are spins alone, and a site's is that within a sphere whose radius is about 0.4 of its atom's shortest bond.", "A label such as Co1 counts that element's sites, in the structure's order.", "r²SCAN puts the magnetic metals Cr, Fe and Co too low in energy beside many of their compounds, so one that has been made can seem unstable, most of all where that element is among its competing phases.", "Plain r²SCAN's moments in the antiferromagnetic metals that we tested were about right where the measured ones are large, but 1 to 2 μB too high where those are about 2 μB or less. Plain r²SCAN also gives moments, small or large, to many metals that have no magnetic order."], "caution": "Some of these results are doubtful; see the notes after them.", "values": {"magnetic_order": "antiferromagnetic", "kind_of_order_is_decided_in_this_method": true, "net_moment_μB_per_formula_unit": 0.0, "site_moments_μB": {"Co1": [0.99, -0.99], "Co2": [1.28, -1.28], "B": [0.04, -0.04]}, "list_of_orders": [{"order": "the ground state's order (spins opposed in none of the Co2–Co2 pairs at 2.41 Å, none of the Co1–Co1 pairs at 2.51 Å, none of the Co1–Co2 pairs at 2.58 Å, all of the Co1–Co1 pairs at 3.70 Å and none at 3.73 Å)", "energy_meV_per_magnetic_atom": -21}, {"order": "spins opposed in none of the Co2–Co2 pairs at 2.41 Å, all of the Co1–Co1 pairs at 2.51 Å, none of the Co1–Co2 pairs at 2.58 Å, none of the Co1–Co1 pairs at 3.70 Å and all at 3.73 Å", "energy_meV_per_magnetic_atom": -10.5}, {"order": "spins opposed in none of the Co2–Co2 pairs at 2.41 Å, none of the Co1–Co1 pairs at 2.51 Å, half of the Co1–Co2 pairs at 2.58 Å, half of the Co1–Co1 pairs at 3.70 Å and none at 3.73 Å", "energy_meV_per_magnetic_atom": -0.7}, {"order": "parallel spins", "energy_meV_per_magnetic_atom": 0}, {"order": "spins opposed in all of the Co2–Co2 pairs at 2.41 Å, all of the Co1–Co1 pairs at 2.51 Å, none of the Co1–Co2 pairs at 2.58 Å, all of the Co1–Co1 pairs at 3.70 Å and all at 3.73 Å", "energy_meV_per_magnetic_atom": 45}]}, "structure": {"cell": {"a": 9.645, "b": 2.762, "c": 5.961, "beta": 94.83}, "sites": [["Co", "4i", 0.0437, 0, 0.3077], ["Co", "4i", 0.2297, 0, 0.6593], ["Zn", "4i", 0.3711, 0, 0.0311], ["B", "4i", 0.4107, 0, 0.4404]], "relaxed_in": "r²SCAN", "starting_structure": "a calculated one from the Alexandria database"}, "ground_state": {"method": "r²SCAN", "program": "dft", "energy_above_hull_meV_per_atom": 42}, "notes_on_the_results": {"notes": ["By their coarse meshes of k-points, the list's energies can be several meV off.", "Spins are parallel out to 2.76 Å, and opposed in all of the Co1–Co1 pairs at 3.69 Å and in none at 3.73 Å. The spins form (001) layers 2.1 to 3.9 Å apart, two up and two down.", "This is the lowest state found from 25 collinear starts. The list's distances and energies, per Co, are from rougher runs with fewer k-points, on the structure relaxed from parallel spins. With the two compared states relaxed and with the full k-points, this state lies 21 meV per Co below parallel spins. The list leaves out further states, from +10.3 up."]}}